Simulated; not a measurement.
{"step": "Al(CH3)2Cl* → Al(CH3)2* + Cl*", "covered_by": "Al*, 12 in the cell, or 12.8 a nm²", "face": "NiAl(110)", "about": "Part of a network of reactions for the thermal atomic layer deposition of NiAl on itself. The slab was cut from the crystal at rev-vdW-DF2's lattice (a = 2.881 Å), and is 6.2 Å thick, with its lowest 50% of atoms held and Al and Ni outermost. In rev-vdW-DF2 it had the lowest surface energy of 8 endings of 5 low-index faces that aren't polar, each in its smallest cell, at chemical potentials midway between those of the film's equilibria with its two neighbouring solids. In rev-vdW-DF2's tests of this slab with Cl, CO and an adatom, a finer k-mesh than the energies' moved an energy of adsorption by up to 0.02 eV (1.2%), a wider cell (where the site was the same) by 0.01 eV (1.1%), and more held layers by 0.04 eV (2.9%), where the percentages are of those energies' mean size.", "method": "Plane-wave PAW DFT in our DFT code. rev-vdW-DF2 made the structures and vibrations, from starts that learned potentials proposed, and r²SCAN+rVV10, optB88-vdW and RPBE are single points on those structures. optB88-vdW is close kin to rev-vdW-DF2, so their agreement shows little. RPBE has no dispersion, so it binds large fragments too weakly, to the slab and to each other. A star marks what is adsorbed. Energies are electronic, with no zero-point energy unless they say so. PET-MAD ran with D3 dispersion. The slab is Al32Ni32, with its lowest 32 atoms held, in a cell of 0.94 nm² by 25 Å, with a dipole correction. Its k-mesh is 2×2 shifted for structures and 3×3 for energies, which are extrapolated from a Gaussian smearing of 0.2 eV. Each energy had a search for lower electronic states. rev-vdW-DF2's also tested for a magnet, and the other methods have spin only where it found one. In a bond or a structure the slab's atoms are marked (s) and the layer's (l), and z is from the slab's highest atom under the layer alone. Atoms count as bonded within 1.22 times the sum of their covalent radii plus 0.1 Å, and hollows of different stacking aren't told apart. Wavenumbers are with the slab held still, so by the reduced mass the stretch of a bond to one of its atoms is too low, by up to about half where that atom is much the lighter. The layer is held still too, so the stretch of a heavy atom's bond to one of its light atoms can be several times too low. The layer serves as the surface. Its atoms stay near their places in the lowest arrangement found in which all touch the slab, and none of the slab's moves by over about 1.8 Å. Each energy is taken against that layer alone. Whatever the equation names is added to the whole layer. Whether such a layer would form, or last at a process's temperature, isn't tested here. Each reactant and product is at its lowest found, in a cell of its own with the whole layer.", "the_layer_alone_in_rev-vdW-DF2": {"copies_by_their_bonds": {"Al to 2 Al and 2 Ni": 8, "Al to 2 Al": 4}, "contacts_of_bonding_length_between_copies": {"Al–Al": 24}}, "search": "The learned potential PET-MAD began 18 scans and 40 guesses with the bonds half made, and refined the lowest. DFT tried 2 of its lowest paths, and a lower one may exist. Moves between sites are taken to be faster than the step.", "known_errors": ["Against 15 barriers of small molecules on Ru, Rh, Ir and NiAl, derived from measurements (three are those of functionals that match molecular beams, one of them RPBE), the mean absolute error was 0.41 eV (46% of the mean size) in rev-vdW-DF2, 0.50 (55%) in r²SCAN+rVV10, 0.35 (39%) in optB88-vdW and 0.16 (18%) in RPBE. On average rev-vdW-DF2 put the 7 from the gas 0.56 eV (77%) too low, the 5 splittings on the surface 0.29 eV (31%) too low and the 3 recombinations 0.28 eV (22%) too high. In rev-vdW-DF2, 29 differences between them of over 0.2 eV (0.87 on average) were 58% off, and 86% had the right sign. So rev-vdW-DF2 missed our pass mark (0.2 eV and 25%, with differences under 50% off and 85% right in sign). RPBE met it. Trends between faces are barely tested. No measured case had a halogen, a precursor or a large ligand, or was on Mo or a silicide.", "In all 26 whole reactions that were checked against tabulated enthalpies (of metal halides, carbonyls and RuO₄), all four methods put the way from the gaseous precursor to the film too far uphill, by a mean 1.6 to 1.9 eV a molecule (47% to 57% of the mean size). Their spread doesn't show this error, and how it's shared among the steps is unknown.", "That check is of clean faces. Among spectators only two values were checked, water's binding among O on Ru and CO's barrier to burning among O on Rh (with 0.44 of a layer, against the measured 0.5), and the mean absolute error was 0.18 eV (20% of the mean size) in rev-vdW-DF2, 0.33 (37%) in r²SCAN+rVV10, 0.18 (21%) in optB88-vdW and 0.27 (30%) in RPBE. These are too few for a pass.", "A lower arrangement may exist. A fragment that is no step's reactant has seldom had such a start.", "Of 161 random states and tops on covered faces, a search twice as long from another seed found one lower by over 0.1 eV for 29 (18%), by 1.12 eV at most, and only a higher one for 25. It found one for 1 of the 2 that had none.", "In 14 random cases with no spin in the narrower cells, VASP's r²SCAN+rVV10 gave the saddles' heights over their two ends within 0.008 eV of this program's on average (1.0% of their mean size), and 0.04 eV at worst."], "outcome": "The top is a saddle that was converged on DFT's forces, with a negative curvature along its mode. DFT relaxations from its two sides gave the structures before and after it. Those could stop at 0.05 eV/Å, so either may be a shelf and no true minimum.", "top_above_the_reactants_eV": {"covered": {"r²SCAN+rVV10": 0.36, "optB88-vdW": 0.37, "RPBE": 0.3}, "clean": {"rev-vdW-DF2": 0.21, "r²SCAN+rVV10": 0.13, "optB88-vdW": 0.27, "RPBE": 0.31}}, "top_above_the_free_molecule_eV": {"covered": {"r²SCAN+rVV10": -0.89, "optB88-vdW": -0.9, "RPBE": -0.19, "signs": "agree"}, "clean": {"rev-vdW-DF2": -0.95, "r²SCAN+rVV10": -1.15, "optB88-vdW": -0.95, "RPBE": 0.05}}, "top_above_the_products_eV": {"covered": {"r²SCAN+rVV10": 0.07, "optB88-vdW": 0.15, "RPBE": 0.21}, "clean": {"rev-vdW-DF2": 0.03, "r²SCAN+rVV10": 0.08, "optB88-vdW": 0.0, "RPBE": 0.06}}, "reaction_energy_eV": {"covered": {"rev-vdW-DF2": 0.22, "r²SCAN+rVV10": 0.29, "optB88-vdW": 0.21, "RPBE": 0.09, "range": "0.20 eV, 99% of their mean size (0.08 eV without RPBE)", "signs": "agree"}, "clean": {"rev-vdW-DF2": 0.18, "r²SCAN+rVV10": 0.05, "optB88-vdW": 0.27, "RPBE": 0.25}}, "rise_of_the_top_from_the_clean_face_eV": {"r²SCAN+rVV10": 0.27, "optB88-vdW": 0.04, "RPBE": -0.24, "signs": "differ, but only by RPBE's"}, "rates": {"about": "By transition-state theory, at kT/h over the highest in free energy of the top and the two sides, with no tunnelling, diffusion or count of equivalent paths. Where two fragments meet, a constant is per site, and is to be multiplied by both coverages. The adsorbate's atoms vibrate harmonically on a rigid slab, with imaginary modes and those under 50 cm⁻¹ raised to that, which understates the entropy of what is loosely bound. They leave out the layer's own vibrations and the entropy of its arrangements.", "°C": [200, 300, 400], "forward": {"rev-vdW-DF2_zero_point_change_to_the_top_eV": -0.02, "rev-vdW-DF2_prefactor_over_the_top_at_300_°C_per_s": "2.9e+12", "log10_rate_constant_per_s": {"rev-vdW-DF2": [8.9, 9.6, 10.0], "r²SCAN+rVV10": [8.8, 9.4, 9.9], "optB88-vdW": [8.7, 9.4, 9.8], "RPBE": [9.4, 10.0, 10.4], "range": [0.7, 0.6, 0.6], "range_without_RPBE": [0.2, 0.2, 0.2]}}, "backward": {"rev-vdW-DF2_zero_point_change_to_the_top_eV": 0.0, "rev-vdW-DF2_prefactor_over_the_top_at_300_°C_per_s": "3.6e+11", "log10_rate_constant_per_s": {"rev-vdW-DF2": [10.2, 10.5, 10.6], "r²SCAN+rVV10": [10.8, 11.0, 11.0], "optB88-vdW": [9.9, 10.2, 10.4], "RPBE": [9.3, 9.7, 10.0], "range": [1.5, 1.3, 1.0], "range_without_RPBE": [0.9, 0.8, 0.6]}}, "from_the_gas": {"about": "Of an ideal gas that is trapped at every collision, and then either leaves or takes this step, on 15 sites a nm².", "collisions_per_site_and_s_at_10_Pa": [8400.0, 7600.0, 7000.0], "log10_chance_per_collision": {"rev-vdW-DF2": [0.0, 0.0, 0.0], "r²SCAN+rVV10": [0.0, 0.0, 0.0], "optB88-vdW": [0.0, 0.0, 0.0], "RPBE": [-3.6, -3.7, -3.8], "range": [3.6, 3.7, 3.8], "range_without_RPBE": [0.0, 0.0, 0.0]}}}, "in_rev-vdW-DF2": {"apart": {"Al(CH3)2Cl*": "Al to 2 Al; Cl to 1 Al", "Al(CH3)2*": "Al to 2 Al", "Cl*": "Cl to 1 Al"}, "along_the_path": {"before": {"eV_against_the_top_on_the_structures_mesh": -0.31, "parting_Al1–Cl10_Å": 2.33, "bonded": "Al to 2 Al; C to 1 Al; Cl to 1 Al"}, "top": {"eV_against_the_top_on_the_structures_mesh": 0.0, "parting_Al1–Cl10_Å": 3.33, "bonded": "Al to 2 Al; C to 1 Al; Cl to 1 Al"}, "after": {"eV_against_the_top_on_the_structures_mesh": -0.72, "parting_Al1–Cl10_Å": 5.28, "bonded": "Al to 6 Al; C to 1 Al; Cl to 1 Al"}}, "at_the_top": {"bonds_to_the_slab_Å": {"Al1–Al(l)": [2.58, 2.6], "C2–Al(l)": [2.2], "Cl10–Al(l)": [2.2]}, "own_bonds_Å": {"Al1–C2": 2.15, "Al1–C6": 1.96}, "bader_charge_e": -1.21, "bader_charges_e": {"Al1": 1.15, "C2": -0.94, "C6": -0.72, "Cl10": -0.83}, "work_function_eV": {"the_layer_alone": 4.4, "with_it": 4.42}, "wavenumbers_cm-1": "87i 45 65 70 80 106 137 164 183 196 269 284 412 533 617 642 645 689 1169 1202 1375 1381 1390 1400 2901 2934 2948 3008 3010 3025", "structure_Å": "Al1 0.00 0.00 4.20; C2 -0.41 -1.89 5.15; H3 -1.09 -1.35 5.84; H4 0.54 -2.09 5.66; H5 -0.92 -2.87 5.05; C6 0.99 0.97 5.59; H7 2.05 0.67 5.58; H8 0.94 2.05 5.43; H9 0.57 0.74 6.58; Cl10 -3.07 0.51 5.39; Al(l) -0.43 -2.22 2.97; Al(l) -1.21 0.29 1.92; Al(l) -3.60 0.39 3.26"}}, "notes": ["Past the top further bonds part, to give Al(CH3)* + CH3* + Cl*, so the path doesn't end at the equation's products."], "doubts": ["Some of these results are doubtful; see the notes after them."], "notes_on_the_results": {"doubts": ["In rev-vdW-DF2 1 of 5 starts of Al(CH3)2* didn't stay as they were. The lowest of those became Al(CH3)* + CH3*, 0.05 eV below the given state, which may be short-lived.", "Cl* moves an atom of the slab or the layer by 0.8 Å, so it doesn't simply lie on the face as that was cut."]}, "run_times": ["a search for a fragment's layers with the learned potential PET-MAD (84 atoms): 852 s on 16 vCPUs (AMD EPYC).", "anneals by molecular dynamics, and relaxations with a learned potential, and not DFT (76 atoms): 113 s on one shared H100.", "relaxations with a learned potential, and not DFT (76 atoms): 1 s on one shared H100.", "rev-vdW-DF2 relaxation of a slab in our DFT code, 5 runs (76 atoms): 21 to 96 s each on 16 vCPUs (AMD EPYC, Intel Xeon).", "rev-vdW-DF2 single point on a slab in our DFT code, with a search for lower electronic states, 4 runs (76 to 86 atoms): 26 to 221 s each on 16 vCPUs (AMD EPYC).", "a search for a fragment's poses with the learned potential PET-MAD (86 atoms): 1,210 s on 16 vCPUs (Intel Xeon).", "a search for a step's saddles with the learned potential PET-MAD (86 atoms): 540 s on 16 vCPUs (Intel Xeon).", "rev-vdW-DF2 search for a saddle and its ends in our DFT code, with the learned potential PET-MAD choosing the steps (86 atoms): 949 s on 16 vCPUs (AMD EPYC).", "r²SCAN+rVV10 single point on a slab in our DFT code, with a search for lower electronic states, 2 runs (76 to 86 atoms): 98 to 110 s each on 16 vCPUs (AMD EPYC).", "optB88-vdW single point on a slab in our DFT code, with a search for lower electronic states, 2 runs (76 to 86 atoms): 43 to 74 s each on 16 vCPUs (Intel Xeon).", "RPBE single point on a slab in our DFT code, with a search for lower electronic states, 2 runs (76 to 86 atoms): 23 to 35 s each on 16 vCPUs (AMD EPYC).", "rev-vdW-DF2 force constants of an adsorbate by finite differences in our DFT code, 2 runs (86 atoms): 441 to 729 s each on 16 vCPUs (AMD EPYC, Intel Xeon)."]}